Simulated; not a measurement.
{"formula": "KBSe3", "space_group": "Cc", "property": "refractive index and optical absorption", "method": {"name": "r²SCAN+rVV10 by independent particles, moved to HSE06's gap, without excitons, local fields, phonons or spin–orbit coupling", "program": "dft", "known_error": "In our tests on 54 crystals with direct gaps over 1.2 eV, it missed the refractive index measured below the gap by 3% on average, while Abbe numbers were about a quarter too high, and absorption near the edge was often only half the measured."}, "notes": ["The onsets share the error of HSE06's gap. In our tests on 150 semiconductors to which it gave 1 to 4 eV, HSE06 missed the measured gap by 0.3 eV on average, and was up to about 1 eV too narrow in ionic ones.", "Coordinates of k are in the reciprocal axes of the conventional cell.", "The remaining notes are on the crystal's structure and ground state.", "The gap in r²SCAN+rVV10 is typically 20 to 30% too narrow, by our tests."], "structure": {"cell": {"a": 7.508, "b": 12.011, "c": 6.172, "beta": 116.38}, "sites": [["K", "4a", 0, 0.1741, 0], ["B", "4a", 0.0412, 0.4767, 0.614], ["Se", "4a", 0.2118, 0.4467, 0.9742], ["Se", "4a", 0.2879, 0.0698, 0.5545], ["Se", "4a", 0.4318, 0.1685, 0.9262]], "relaxed_in": "r²SCAN+rVV10", "starting_structure": "a calculated one from the Alexandria database"}, "values": {"refractive_index_at_long_wavelengths": 2.26, "electronic_permittivity": 5.09, "refractive_index_at_589_nm": 2.4, "refractive_index_at_589_nm_by_polarisation": {"at 9° from a": 2.19, "along b": 2.29, "nearly perpendicular to the ab plane": 2.68}, "birefringence_at_long_wavelengths": 0.376, "birefringence_at_589_nm": 0.491, "abbe_number": null, "onset_of_direct_absorption_at_1_per_μm_eV": 2.55, "onset_above_band_gap_eV": 0.23, "onset_of_direct_absorption_at_10_per_μm_eV": 3.1, "direct_absorption_at_589_nm_per_μm": 0, "efficiency_of_an_ideal_solar_cell_0.5_μm_thick_by_direct_absorption_percent": 10.1}, "ground_state": {"method": "r²SCAN+rVV10", "program": "dft", "energy_above_hull_meV_per_atom": 7, "magnetic_order": "none"}, "notes_on_the_results": {"notes": ["Every transition is moved up by 0.67 eV, which makes the least direct gap 2.49 eV, as in HSE06. The band gap in HSE06 is 2.33 eV, and without phonons nothing is absorbed between the two.", "The transition across r²SCAN+rVV10's least direct gap, at a point near k = (0.01, 0, 0.31), is weak: its Kane energy 2|p|²/m is 0.18 eV, as a mean over polarisations. The first transition at that point whose mean Kane energy is 1 eV or more lies 2.50 eV higher.", "Some polarisation reaches 1 per μm at 2.50 eV, and at 2.77 eV all of them do, a spread of 0.27 eV. The first polarisation lies at 26° from c and the last nearly perpendicular to the bc plane, 57° apart.", "Up to 9 eV, the mean ε₂, smoothed by 0.1 eV, has peaks of 2.2 at 3.3 eV and 8.0 at 7.2 eV.", "The mean index rises by 0.1777 from 656 to 486 nm, for an Abbe number of 7.9, which doesn't count, since the crystal absorbs at or near those wavelengths.", "Sunlight (AM1.5G) offers 8.5 mA/cm² above the band gap of 2.33 eV, of which a film 500 nm thick on a mirror, with no reflection at its front, absorbs 5.4 by direct transitions. With only the radiative loss of a perfect absorber with that gap, a film's efficiency would be 10.1%."]}, "run_times": {"this_property": ["HSE06 single point with band energies (10 atoms, 36 k-points, bands at 7 k-points): 35 s on 16 vCPUs (Intel Xeon).", "r²SCAN+rVV10 single point with independent-particle optics (10 atoms, 80 k-points, 106 bands, k·p interpolation between the k-points): 86 s on 4 vCPUs (Intel Xeon).", "r²SCAN+rVV10 single point with independent-particle optics (10 atoms, 80 k-points, 1 k-point for the optics, 18 empty bands): 70 s on 4 vCPUs (Intel Xeon).", "Together these used 20 vCPU-minutes."]}}